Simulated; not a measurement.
{"formula": "Sr2Pd4Sn3Ge", "space_group": "P-4m2", "property": "plasma frequency and Fermi velocity", "method": {"name": "r²SCAN", "program": "The DFT code and BoltzTraP2 26.3.1", "known_error": "In our tests on 28 metals, its plasma frequencies missed the measured ones by 13% in the median and were mostly too high, most of all in the magnets Fe and FeSn, at 1.7 and 2.6 times the measured."}, "notes": ["BoltzTraP2 interpolated the bands from 228 irreducible k-points. The sums over the Fermi surface are at 300 K, without spin–orbit coupling. The plasma frequency is Drude's, unscreened. All electrons are taken to have one mean free path λ, which isn't calculated. Correlations that make electrons heavier are left out."], "values": {"plasma_frequency_eV": 4.87, "rms_fermi_velocity_1e5_m_per_s": 6.64, "resistivity_times_mean_free_path_1e-16_ohm_m2": 14.1, "lowest_plasma_frequency_eV": 3.11, "highest_plasma_frequency_eV": 5.54, "resistivity_times_mean_free_path_along_best_axis_1e-16_ohm_m2": 10.8, "resistivity_times_mean_free_path_along_worst_axis_1e-16_ohm_m2": 37.9}, "structure": {"cell": {"a": 4.601, "c": 10.642}, "sites": [["Sr", "2g", 0, 0.5, 0.2532], ["Pd", "1a", 0, 0, 0], ["Pd", "1b", 0.5, 0.5, 0], ["Pd", "2g", 0, 0.5, 0.6225], ["Sn", "1c", 0.5, 0.5, 0.5], ["Sn", "2g", 0, 0.5, 0.8748], ["Ge", "1d", 0, 0, 0.5]], "relaxed_in": "r²SCAN", "starting_structure": "a calculated one from the Alexandria database"}, "ground_state": {"method": "r²SCAN", "program": "dft", "energy_above_hull_meV_per_atom": 30, "magnetic_order": "none"}, "notes_on_the_results": {"notes": ["The plasma frequency is 5.54 eV in the ab plane and 3.11 along c, with a root mean square of 4.87. On their own k-mesh, these sums have 0.46 states per eV and atom at the Fermi level.", "The resistivity times λ is 10.8 × 10⁻¹⁶ Ω m² in the ab plane and 37.9 along c, with a harmonic mean of 14.1."]}, "run_times": {"this_property": ["r²SCAN single point with band energies (10 atoms, 196 k-points, bands at 40 k-points): 29 s on 4 vCPUs (AMD EPYC).", "r²SCAN single point with band energies, 4 runs (10 atoms, 196 k-points): from 15 s (bands at 105 k-points) to 43 s (bands at 320 k-points) on 16 vCPUs (AMD EPYC), summing to 1.9 min.", "BoltzTraP2, band interpolation and Boltzmann transport, 3 runs (10 atoms, 7 bands): from 5 s (40 irreducible k-points) to 8 s (105 irreducible k-points) on 4 vCPUs (AMD EPYC), summing to 20 s.", "Together these used 34 vCPU-minutes."]}}